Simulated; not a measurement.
{"film": "densified amorphous SiO₂", "guest": "V", "charge": "+2", "method": "Plane-wave PAW DFT in our DFT code, at Γ, in fixed periodic cells with one added atom of the guest. Many starts were proposed by a learned potential, and r²SCAN found every structure here, with a cutoff of 330 eV, coarse grids and a held total spin. Energies are single points at those structures, with a free spin and the program's search for lower electronic states, in r²SCAN, r²SCAN+rVV10 and PBEsol at 570 eV, and in HSE06 and DD-PBE0 at 510 eV. (The cutoffs are smooth, and the program's warnings quote their upper ends, 10% higher.) Another method may prefer another site, spin or path than r²SCAN's. DD-PBE0 is PBE0 with 1/ε∞ of exact exchange, here 0.43. A full shell with a wide gap was tested for a magnetic state only in r²SCAN. There is no spin–orbit coupling, and no thermal or zero-point term. A cell's highest filled and lowest empty Kohn–Sham levels are given where they lie at the guest, shifted for its images, which can put them outside the gap.", "cells": "The film is modelled by 5 periodic cells, with no surface, which were chosen from 12 for a low energy and a wide gap. Each was built from chosen groups, with no dangling bond, by Wooten, Winer and Weaire's bond switching on our own rough springs, at a chosen 2.7 g/cm³, so its chemistry is assumed, and a deposited film has more defects. The learned potential PET-MAD-S 1.6 then relaxed each, with or without a brief anneal, and kept whichever of 40 or more local disturbances lowered it, and r²SCAN+rVV10 relaxed it to zero stress. This record uses 2 of them.", "check_against_measurements": "This film and charge haven't been checked. In the method's main check, which it missed, singly charged ions' barriers in SiO₂ and As₂Se₃ were about a quarter too low. Six looser comparisons were from 56% too low to 31% too high, and four disputed or doubtful measurements were missed by factors of 2 to 9.", "known_errors": "Cells' barriers scatter by a median 21% of their mean. A missed chain leaves a barrier too high, and a missed site too low. Searched twice as hard from another seed, 11 barriers under 2.8 eV moved by a mean of 7% (37% at worst). Higher ones are usually too high: 11 moved by a mean of 12% (39% at worst), mostly downwards. The RPA, at r²SCAN's structures, differed from 113 full shells' barriers by a mean of 4%, and VASP's r²SCAN from 14 barriers by 1%. In cells four times as large, 9 barriers at charge +1 moved by a mean of 1.4%, and 3 other saddles weren't found again. Real films have rarer and deeper traps, and other defects, than a few small cells do.", "film_alone": {"atoms_in_a_cell": {"Si": 40, "O": 80}, "density_g_per_cm3": 2.57, "r²SCAN_permittivity_at_Γ_as_a_median_of_three_cells": {"static": 4.32, "optical": 2.33}, "gap_at_Γ_eV": {"r²SCAN": 6.37, "r²SCAN+rVV10": 6.26, "PBEsol": 5.62, "HSE06": 7.54, "DD-PBE0": 10.23}}, "definitions": "A cell's barrier is the highest top on the lowest chain of hops found that takes the guest from its lowest site to a site at least 10 Å away, and counts from the lowest site. The search, in r²SCAN, pulled the guest from the low sites in many directions, ran elastic bands between some of them, converged the saddles that mattered, and relaxed to both sides of each. The other methods were run only at the first site and r²SCAN's one or two highest tops, so they can miss their own highest. It's that atom's own barrier, with no field and no other defect. The charge is the whole cell's, and the barrier has no correction for its images. The film's strain energy is that of its atoms as they stand, with the guest taken away, over the untouched film. Its lasting change compares the last site with the first, each emptied and relaxed. Two of the film's atoms count as bonded up to 0.33 Å over their covalent radii's sum, unless both are Si, Ge, B or P and they share two or more N, O or C neighbours. A bond is listed as broken or made only if their distance also changes by over 0.5 Å, and a metal's contacts with metals, Si or Ge aren't listed.", "this_charge's_mean_energy_over_the_stablest_at_mid-gap_eV": {"r²SCAN": 0.0, "HSE06": 0.0}, "mean_barrier_eV": {"r²SCAN": 1.62, "r²SCAN+rVV10": 1.63, "PBEsol": 1.65, "HSE06": 1.53, "DD-PBE0": 1.58}, "methods_spread_percent_of_r²SCAN's": 7, "methods_agree_on_the_cells'_order": true, "rates": {"about": "log₁₀ of the rate a second of such a move, from each method's mean barrier, with an assumed prefactor of 10¹³ a second, no field, and the film and the charge unchanged. An error of 0.2 eV is 1.5 powers of ten at 400 °C.", "100 °C": {"r²SCAN": -8.9, "r²SCAN+rVV10": -9.0, "PBEsol": -9.3, "HSE06": -7.7, "DD-PBE0": -8.3, "r²SCAN's_slowest_and_fastest_cells": [-11.6, -6.2]}, "400 °C": {"r²SCAN": 0.9, "r²SCAN+rVV10": 0.8, "PBEsol": 0.6, "HSE06": 1.5, "DD-PBE0": 1.2, "r²SCAN's_slowest_and_fastest_cells": [-0.6, 2.4]}}, "by_cell": {"cell 1": {"search": "259 pulls and 14 bands met 76 sites and 19 converged saddles, in 5,837 force calls, of which the last 3,707 gained little or nothing.", "barrier_eV": {"r²SCAN": 1.42, "r²SCAN+rVV10": 1.43, "PBEsol": 1.46, "HSE06": 1.35, "DD-PBE0": 1.38}, "r²SCAN": {"lowest_site": {"film's_bonds_changed": "none", "neighbours_Å": "O 2.09, O 2.23, O 2.25, O 2.26, O 2.44, O 2.49, O 2.74", "guest's_Bader_charge_e": 1.58, "cell's_moment_μB": 3.0, "guest's_Hirshfeld_moment_μB": 2.73, "highest_filled_level": {"over_the_film's_valence_edge_eV": 0.6, "share_on_the_guest": 0.87}, "lowest_empty_level": {"over_the_film's_valence_edge_eV": 3.19, "share_on_the_guest": 0.85}, "film's_strain_energy_eV": 1.83, "atoms_within_3.6_Å_of_the_guest_xyz": "O -0.98 -0.29 -1.82; O 1.53 0.97 1.31; O -1.93 0.43 1.07; O -0.35 -2.23 0.08; O 2.33 -0.57 -0.45; O -0.82 2.35 0.03; O 0.99 1.34 -2.17; Si 2.74 -0.17 1.10; Si -1.65 2.04 1.41; Si -0.08 0.49 -3.03; O -0.53 1.98 2.59; Si -2.62 -0.70 -1.97; Si -1.09 -2.84 1.48; O 1.36 -2.47 -1.90; Si 0.03 -3.15 -1.30; Si 1.10 2.08 2.52; O 2.48 -1.42 2.07; Si -3.06 -0.59 1.79"}, "highest_top": {"distance_from_the_lowest_site_Å": 8.0, "film's_bonds_changed_since_then": "none", "neighbours_Å": "O 2.11, O 2.16, O 2.16, O 2.70", "guest's_Bader_charge_e": 1.6, "cell's_moment_μB": 3.0, "guest's_Hirshfeld_moment_μB": 2.79, "highest_filled_level": {"over_the_film's_valence_edge_eV": -0.41, "share_on_the_guest": 0.85}, "lowest_empty_level": {"over_the_film's_valence_edge_eV": 1.39, "share_on_the_guest": 0.89}, "film's_strain_energy_eV": 1.73, "atoms_within_3.6_Å_of_the_guest_xyz": "O -0.26 0.63 2.00; O 1.48 -0.91 1.28; O -1.97 0.49 -0.74; O -0.27 0.84 -2.55; Si 0.72 -0.52 2.73; Si -1.77 0.22 -2.38; O 1.61 -2.38 -0.82; O -1.32 -2.59 1.07; O 2.29 1.64 -1.44; Si 1.96 -2.44 0.75; Si -1.05 2.11 2.33; O -2.23 2.11 1.25; Si -3.13 1.41 0.10; O -1.71 -1.34 -2.73"}, "hops": [{"top_eV": 1.38, "neighbours_at_the_top_Å": "O 2.11, O 2.22, O 2.27, O 2.32, O 2.74", "next_site_eV": 0.4, "neighbours_there_Å": "O 2.16, O 2.18, O 2.24, O 2.32, O 2.33, O 2.33", "guest_moves_Å": 3.5, "film's_largest_move_Å": 0.6, "lesser_sites_passed": 3}, {"top_eV": 1.29, "neighbours_at_the_top_Å": "O 2.03, O 2.06, O 2.17, O 2.43, O 2.71", "next_site_eV": 0.62, "neighbours_there_Å": "O 2.13, O 2.18, O 2.25, O 2.33, O 2.43", "guest_moves_Å": 2.9, "film's_largest_move_Å": 0.4, "lesser_sites_passed": 1}, {"top_eV": 1.29, "neighbours_at_the_top_Å": "O 2.14, O 2.17, O 2.22, O 2.31, O 2.33", "next_site_eV": 0.45, "neighbours_there_Å": "O 2.11, O 2.12, O 2.15, O 2.15, O 2.27", "guest_moves_Å": 4.9, "film's_largest_move_Å": 0.4, "lesser_sites_passed": 5}, {"top_eV": 1.42, "neighbours_at_the_top_Å": "O 2.11, O 2.16, O 2.16, O 2.70", "next_site_eV": 0.45, "neighbours_there_Å": "O 2.12, O 2.15, O 2.19, O 2.20, O 2.29", "guest_moves_Å": 5.0, "film's_largest_move_Å": 0.4, "lesser_sites_passed": 2}, {"top_eV": 1.2, "neighbours_at_the_top_Å": "O 2.13, O 2.22, O 2.29, O 2.55, O 2.58", "next_site_eV": 0.49, "neighbours_there_Å": "O 2.15, O 2.25, O 2.28, O 2.35, O 2.38, O 2.44", "guest_moves_Å": 3.1, "film's_largest_move_Å": 0.5}, {"top_eV": 1.04, "neighbours_at_the_top_Å": "O 2.13, O 2.16, O 2.22, O 2.35, O 2.72, O 2.75", "next_site_eV": 1.02, "neighbours_there_Å": "O 2.09, O 2.15, O 2.18, O 2.20", "guest_moves_Å": 1.2, "film's_largest_move_Å": 0.5}], "film's_bonds_changed_at_the_end": "none", "lasting_change_in_the_film_eV": 0.0}}, "cell 2": {"search": "369 pulls and 20 bands met 99 sites and 34 converged saddles, in 10,323 force calls, of which the last 3,863 gained little or nothing.", "barrier_eV": {"r²SCAN": 1.82, "r²SCAN+rVV10": 1.83, "PBEsol": 1.83, "HSE06": 1.71, "DD-PBE0": 1.77}, "r²SCAN": {"lowest_site": {"film's_bonds_changed": {"broken": {"Si–O": 1}, "made": {"Si–O": 1}}, "neighbours_Å": "O 1.99, O 2.15, O 2.19, O 2.23, O 2.26, O 2.33", "guest's_Bader_charge_e": 1.54, "cell's_moment_μB": 3.0, "guest's_Hirshfeld_moment_μB": 2.67, "highest_filled_level": {"over_the_film's_valence_edge_eV": 1.66, "share_on_the_guest": 0.83}, "lowest_empty_level": {"over_the_film's_valence_edge_eV": 4.37, "share_on_the_guest": 0.81}, "film's_strain_energy_eV": 3.16, "atoms_within_3.6_Å_of_the_guest_xyz": "O 1.33 -0.40 1.42; O 0.77 -1.56 -1.26; O 1.86 0.64 -0.97; O -1.76 0.73 -1.17; O -1.80 -1.31 0.39; O -0.80 2.06 0.73; Si 2.16 -0.81 -1.69; Si -2.81 -0.46 -0.65; Si -1.73 2.30 -0.62; Si 1.02 0.08 2.87; Si 2.83 1.74 -0.21; O 0.25 1.50 2.97; Si -1.74 -2.97 0.42; O 1.92 2.98 0.21; Si -0.48 2.73 2.23; Si 0.36 -3.07 -1.80"}, "highest_top": {"distance_from_the_lowest_site_Å": 5.1, "film's_bonds_changed_since_then": {"broken": {"Si–O": 1}, "made": {"Si–O": 1}}, "neighbours_Å": "O 1.97, O 2.03, O 2.15", "guest's_Bader_charge_e": 1.57, "cell's_moment_μB": 3.0, "guest's_Hirshfeld_moment_μB": 2.82, "highest_filled_level": {"over_the_film's_valence_edge_eV": -0.6, "share_on_the_guest": 0.89}, "lowest_empty_level": {"over_the_film's_valence_edge_eV": 1.31, "share_on_the_guest": 0.87}, "film's_strain_energy_eV": 1.96, "atoms_within_3.6_Å_of_the_guest_xyz": "O 1.15 -1.37 0.82; O -0.84 1.75 -0.58; O -1.41 0.51 1.54; Si -2.11 1.68 0.52; O 3.02 0.05 -0.36; Si 2.86 -1.25 0.59; Si 0.72 -2.34 2.17; Si 0.03 3.14 -1.15; O -2.46 -0.77 -2.30; O 1.18 2.55 -2.11; O -0.86 -2.55 2.29"}, "hops": [{"top_eV": 1.45, "neighbours_at_the_top_Å": "O 1.88, O 2.10, O 2.10", "next_site_eV": 1.07, "neighbours_there_Å": "O 1.91, O 2.19, O 2.29, O 2.38, O 2.43", "guest_moves_Å": 2.2, "film's_largest_move_Å": 0.4}, {"top_eV": 1.74, "neighbours_at_the_top_Å": "O 2.02, O 2.11, O 2.54, O 2.73", "next_site_eV": 1.25, "neighbours_there_Å": "O 2.08, O 2.09, O 2.13, O 2.18", "guest_moves_Å": 3.1, "film's_largest_move_Å": 1.3, "lesser_sites_passed": 2}, {"top_eV": 1.81, "neighbours_at_the_top_Å": "O 2.08, O 2.08, O 2.41, O 2.51, O 2.51", "next_site_eV": 1.27, "neighbours_there_Å": "O 2.13, O 2.19, O 2.21, O 2.28", "guest_moves_Å": 2.0, "film's_largest_move_Å": 0.4}, {"top_eV": 1.82, "neighbours_at_the_top_Å": "O 1.97, O 2.03, O 2.15", "next_site_eV": 1.2, "neighbours_there_Å": "O 2.13, O 2.13, O 2.18, O 2.19", "guest_moves_Å": 3.3, "film's_largest_move_Å": 0.6, "lesser_sites_passed": 1}, {"top_eV": 1.58, "neighbours_at_the_top_Å": "O 2.06, O 2.16, O 2.16", "next_site_eV": 0.86, "neighbours_there_Å": "O 2.10, O 2.15, O 2.17, O 2.21, O 2.77", "guest_moves_Å": 3.3, "film's_largest_move_Å": 0.5, "lesser_sites_passed": 2}, {"top_eV": 1.53, "neighbours_at_the_top_Å": "O 1.98, O 2.14, O 2.18, O 2.22, O 2.31, O 2.78", "next_site_eV": 0.89, "neighbours_there_Å": "O 2.07, O 2.10, O 2.12, O 2.13, O 2.19", "guest_moves_Å": 2.8, "film's_largest_move_Å": 0.6}], "film's_bonds_changed_at_the_end": {"broken": {"Si–O": 1}, "made": {"Si–O": 1}}, "lasting_change_in_the_film_eV": 0.0}}}, "doubts": ["Some of these results are doubtful; see the notes after them."], "notes_on_the_results": {"doubts": ["At the highest top in cell 1, the program questions the state or energy in PBEsol (changed_orbitals)."]}, "run_times": ["further relaxations at one charge, in r²SCAN at the searches' cutoff, in our DFT code, 2 runs (121 atoms): 121 to 125 s each on one H100.", "a stretch of the search for hops, in r²SCAN at the searches' cutoff, in our DFT code, 2 runs (121 atoms): 1,873 to 3,265 s each on one H100.", "single points in r²SCAN, with the search for lower states, in our DFT code, 6 runs (120 to 121 atoms): 213 to 1,055 s each on 8 vCPUs (AMD EPYC 9755).", "single points in r²SCAN, then r²SCAN+rVV10, then PBEsol, with the search for lower states, in our DFT code, 6 runs (121 atoms): 224 to 577 s each on 8 vCPUs (AMD EPYC 9755).", "single points in HSE06, then DD-PBE0, with the search for lower states, in our DFT code, 6 runs (121 atoms): 28 to 56 s each on one H100.", "relaxations of the film with the guest taken out, in r²SCAN at the searches' cutoff, in our DFT code, 2 runs (120 atoms): 199 to 261 s each on 4 vCPUs (AMD EPYC 9755).", "bands that could complete a lower chain, in r²SCAN at the searches' cutoff, in our DFT code (121 atoms): 57 s on one H100."]}